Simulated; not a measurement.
{"formula": "Ba2Y2CuPtO8", "space_group": "Pnma", "property": "orbital make-up of the electronic states", "method": {"name": "r²SCAN+U (U = 3 eV on Cu), with Löwdin's projections of the states", "program": "our DFT code", "known_error": "In our tests on eleven compounds of Cr to Ni, VASP's U, which acts on other orbitals than our DFT code's, gave the d states 1 to 9 points more of the valence edge, in one made the lowest empty state another band's, and moved the d states' centre up by up to 0.4 eV and the anion's p down by up to 0.6 in the five where those were compared, while another choice of orbitals often changes a share by 10 to 60% of itself."}, "notes": ["Our DFT code projects the states on free atoms' orbitals, made orthogonal by Löwdin's method, and our own script averages over energy, so counts and shares are approximate.", "A shell's centre is the mean energy of the middle 80% of its filled states, over all its element's atoms, and its marks are the means around their 10% and 90% points. Its count includes its share of the bonds, so a formally empty shell has one too.", "What a shell has below the lowest energy that is counted, as in the 2s bands of N, O and F, is left out, so its count can be short.", "Energies are from the valence-band top, and states are counted down to −12 eV, or −17 for Ba 5p. A shell may have gaps between its marks, so its centre is a mean and needn't be a level. Weight in a distant band can pull a mark far out, and the centre too.", "The U lowers the filled states of the shell that it acts on and raises the empty ones, so these figures depend on its size.", "The shares of the highest filled and the lowest empty state are means over any states that are degenerate with them. Those within 0.3 eV can differ, since a flatter band nearby can outweigh that state.", "The rest of the states lies in shells that aren't named, such as most elements' outer s, or in no orbital, as between the atoms. Most metals' empty p shells aren't projected on, so their neighbours' counts and shares take in part of that weight.", "The empty d shell of Ba is projected on for the shares, and not for the counts.", "The d shells of Ba and Y are wide enough to take in part of the neighbours' states, so their weight in the filled states can be too high.", "These states are calculated without spin–orbit coupling, which would split Ba 5p and Pt 5d.", "The remaining notes are on the crystal's structure and ground state.", "In our tests on ten oxides and oxychlorides of divalent Cu, the gap in r²SCAN with a U missed measured ones by 0.4 eV on average, and was from 1.0 too narrow to 0.4 too wide.", "With spin–orbit coupling a gap in r²SCAN+U is usually too narrow, so it needn't be nearer the real one than the gap without.", "r²SCAN+U can choose the wrong magnetic order, or give one to a crystal that really has none.", "Where Cu is beyond divalent, the gap and the moments can be false: r²SCAN with a U gave both to LaCuO₃, whose films are paramagnetic metals (Wang et al., arXiv:2504.07369, 2025)."], "caution": "The crystal's structure or ground state is in some doubt; see the notes after the results.", "structure": {"cell": {"a": 13.22, "b": 5.682, "c": 10.336}, "sites": [["Ba", "4c", 0.0768, 0.25, 0.0903], ["Ba", "4c", 0.2928, 0.25, 0.8125], ["Y", "4c", 0.083, 0.25, 0.4845], ["Y", "4c", 0.3578, 0.25, 0.1872], ["Cu", "4c", 0.0392, 0.25, 0.7676], ["Pt", "4c", 0.3062, 0.25, 0.4664], ["O", "4c", 0.2045, 0.25, 0.3141], ["O", "4c", 0.4109, 0.25, 0.608], ["O", "8d", 0.0077, 0.0079, 0.637], ["O", "8d", 0.1136, 0.5069, 0.8623], ["O", "8d", 0.2179, 0.0101, 0.5558]], "relaxed_in": "r²SCAN+U (U = 3 eV on Cu)", "starting_structure": "a measured one from the Crystallography Open Database"}, "values": {"filled_shells": {"Ba 5p": {"electrons_per_atom": 5.9, "centre_eV": -11.33, "lower_mark_eV": -11.6, "upper_mark_eV": -10.3}, "Y 4d": {"electrons_per_atom": 1.3, "centre_eV": -3.37, "lower_mark_eV": -5.7, "upper_mark_eV": -1.5}, "Cu 3d": {"electrons_per_atom": 9.2, "centre_eV": -4.17, "lower_mark_eV": -5.8, "upper_mark_eV": -1.8}, "Pt 5d": {"electrons_per_atom": 7.7, "centre_eV": -3.68, "lower_mark_eV": -5.9, "upper_mark_eV": -0.2}, "O 2p": {"electrons_per_atom": 5.1, "centre_eV": -2.72, "lower_mark_eV": -5.4, "upper_mark_eV": -0.9}}, "shares_within_0.3_eV_of_the_valence_band_top_percent": {"O 2p": 56, "Pt 5d": 35, "Ba 5d": 3, "Y 4d": 1, "Cu 3d": 1, "the rest": 3}, "shares_within_0.3_eV_of_the_conduction_band_bottom_percent": {"Cu 3d": 56, "O 2p": 27, "Pt 5d": 8, "Y 4d": 2, "the rest": 7}, "shares_of_the_highest_filled_state_percent": {"O 2p": 59, "Pt 5d": 35, "Y 4d": 2, "Ba 5d": 1, "the rest": 2}, "shares_of_the_lowest_empty_state_percent": {"Cu 3d": 53, "O 2p": 29, "Pt 5d": 10, "Y 4d": 2, "the rest": 6}}, "ground_state": {"method": "r²SCAN+U", "program": "our DFT code", "energy_above_hull_meV_per_atom": 0, "magnetic_order": "antiferromagnetic", "kind_of_order_is_decided_in_this_method": false}, "notes_on_the_results": {"notes": ["The highest energy at which Ba 5p holds most of the states is −10.95 eV, and the next band begins 4.25 eV above that.", "The remaining notes are on the crystal's structure and ground state.", "The magnetic order is undecided, since the lowest states are too close to rank with confidence.", "The gap depends on the order: in r²SCAN+U and on the same k-points, another state, with a net moment of 0.5 μB per formula unit, has a gap that is 0.07 eV narrower.", "The electrons with a U may settle in several states, and this is the lowest that a search found in this cell.", "The ground state's band edges weren't searched for again with spin–orbit coupling, so its gap with that may be too wide."]}, "run_times": {"this_property": ["Our DFT code, r²SCAN+U single point with density of states, 2 runs (56 atoms, 45 k-points, 300-point k-mesh for the density of states, spin-polarised): 19 to 20 min each on 16 vCPUs (AMD EPYC).", "Of these, the runs added for the analysis of the shells (methods run: r²SCAN+U) used 5.5 vCPU-hours.", "Of these, the runs added for the analysis of the band edges (methods run: r²SCAN+U) used 5.0 vCPU-hours.", "A calculation may also rest on runs that weren't added for it."]}}